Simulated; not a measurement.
{"material": "amorphous SiO₂/largely crystalline HfO₂ with an oxide layer of 75% Nd and 25% Sm", "family": "dipole layers between amorphous silica and largely crystalline hafnia", "design": {"dopant": "Sm", "codopant": "Nd", "share": 75}, "added_cations_1e14_per_cm2": {"Nd": 5.44, "Sm": 1.81}, "method": "Learned potentials made this structure. NEP89 quenched the two films, and PET-MAD relaxed them, and then, with every mass set to 25 u, melted the middle of the stack at 5000 K, held it at 3200 K for 4.5 ps, cooled it to 1400 K in 9 ps and then to 100 K, and relaxed it. r²SCAN in our DFT code at 500 eV (PAW, Γ point, dipole correction) then relaxed it for up to 12 steps, towards 0.12 eV/Å. Atoms tagged 0 stayed where the potentials put them, and those tagged 2 moved as one body. The undoped stacks' and crystalline oxides' values were calculated beforehand in our DFT code, with the same PAW files. A threshold shift is the vacuum step of a blank, which is the same stack with a layer of HfO₂, less this stack's. The learned potential is poor for open 4f shells, so it melted La in place of Nd, and only the DFT relaxation tells the two apart. There Nd is trivalent, with its 4f electrons held in the core, so their levels are left out of the gap. The learned potential is poor for open 4f shells, so it melted Y in place of Sm, and only the DFT relaxation tells the two apart. There Sm is trivalent, with its 4f electrons held in the core, so their levels are left out of the gap.", "check_against_measurements": "This method missed its check: for six elements, differences between mean shifts were 0.32 V off, where 0.25 was allowed and predicting no change gives 0.44. That supports a large change's direction, and not its size. The other quantities are unchecked. No measured shift was compared for Nd. No measured shift was compared for Sm.", "limits": "There is no silicon channel, gate metal or fixed charge, and the layer was put at the interface by hand. The potentials have no explicit long-range electrostatics. PET-MAD's energies favour large dipoles more than r²SCAN's do, so it probably exaggerates differences between layers. The slab's free faces can set its gap. The melt's height is fixed by an assumed volume for each oxide, which the added thickness mostly repeats.", "note": "This is one small glass. Its step scatters from glass to glass by 0.6 to 1.2 V, depending on the layer, so only the mean of many is a prediction. A state's shares are as our DFT code divides it among the atoms, and another division would give other shares.", "caution": "Some of these results are doubtful; see the notes after them.", "zero_of_the_shifts": "The blank only adds HfO₂ to HfO₂, which should shift nothing, yet its vacuum step lies 0.26 ± 0.05 V from that of the stack with no layer, for an unknown cause. So the zero of these shifts is unsure by about that much, and those from the blank were mostly more negative than the measured ones.", "threshold_shift_of_all_cells_V": {"mean": -0.48, "standard_error": 0.07, "cells": 128, "mean_from_the_stack_with_no_layer": -0.215}, "r2SCAN": {"vacuum_step_hafnia_less_silica_eV": -2.128, "slab_gap_eV": 3.939, "highest_filled_state_shares": {"Si": 0.0, "O": 0.95, "Hf": 0.03, "Nd": 0.01, "Sm": 0.01}, "lowest_empty_state_shares": {"Si": 0.0, "O": 0.4, "Hf": 0.58, "Nd": 0.02, "Sm": 0.0}, "threshold_shift_V": 0.287, "largest_force_left_eV_per_angstrom": 0.069, "dopants": {"Nd": {"effective_coordination_number": 5.44, "oxygen_bond_angstrom": 2.409, "share_of_its_oxygens_on_Si": 0.27, "share_of_its_oxygens_on_Hf": 0.76}, "Sm": {"effective_coordination_number": 6.03, "oxygen_bond_angstrom": 2.351, "share_of_its_oxygens_on_Si": 0.17, "share_of_its_oxygens_on_Hf": 0.75}}, "Si_O_Si_bridges": 42, "oxygens_on_one_Si": 12, "O_O_bonds": 0}, "structure_from_the_learned_potentials": {"cell_angstrom": [10.5, 10.5, 30.0], "elements": "Si O O O O Si Si O O O Si O Si O O Si Si O Si Si O O O O O O O Si O O Si O O O O O O O Si O Si Si O O Si O Si O O O O Si O O O O Si O O O Si O O Si O O Si O O Si Si Si O O O O Hf O O Hf Hf O O O O O Hf O O O O O Hf O O O Hf O O O O O O Hf O O Hf Hf Hf O O O O O Hf O O Hf Hf Hf O O Hf O O Hf O O O O Hf Hf O O Hf O Hf O Hf Hf O Hf Hf O Nd Nd O O O O Sm O Nd Nd O Sm O O Nd O O O O Nd", "tags": "11111010010010001101010101001101001111001001101010010010000111100101101111211121121112111212112221221111212212122111111222222121212211222212222211111111111111111111", "positions_angstrom": [[7.769, 6.74, 12.124], [10.072, 1.851, 10.62], [3.663, 2.548, 12.845], [1.689, 1.166, 12.118], [8.952, 6.214, 18.339], [1.683, 9.349, 6.196], [9.566, 5.967, 9.758], [3.358, 4.165, 8.792], [4.925, 0.256, 5.954], [8.163, 8.32, 12.197], [9.61, 0.079, 6.38], [5.833, 0.377, 8.42], [4.87, 6.028, 11.414], [0.012, 7.313, 9.072], [5.95, 8.423, 5.624], [5.747, 9.278, 8.69], [8.981, 2.876, 9.996], [6.401, 6.57, 11.25], [7.364, 8.308, 6.468], [4.918, 3.521, 13.119], [2.105, 6.207, 8.039], [0.396, 2.449, 19.77], [8.967, 1.576, 6.202], [2.4, 8.562, 13.484], [4.511, 8.769, 7.745], [5.701, 9.19, 10.289], [7.072, 8.589, 8.052], [4.584, 9.181, 6.151], [9.201, 6.244, 11.328], [9.756, 4.3, 9.702], [1.116, 0.447, 8.501], [3.984, 6.647, 12.688], [8.209, 4.13, 6.893], [3.106, 8.949, 5.473], [5.59, 9.539, 15.316], [5.668, 8.896, 12.832], [9.954, 10.242, 12.214], [7.825, 3.001, 11.133], [8.014, 2.541, 7.124], [8.266, 6.064, 8.793], [9.126, 9.193, 13.139], [0.682, 6.831, 7.668], [0.907, 7.991, 6.59], [1.1, 10.354, 10.015], [7.518, 2.067, 12.447], [1.533, 2.036, 8.486], [0.408, 0.638, 11.271], [8.243, 2.182, 8.696], [1.581, 5.493, 10.565], [2.145, 10.183, 7.508], [6.48, 2.259, 6.717], [3.238, 1.481, 11.719], [10.131, 0.107, 7.938], [10.202, 5.732, 7.012], [4.711, 4.268, 14.543], [7.892, 6.78, 6.299], [8.597, 5.654, 7.243], [3.987, 2.076, 7.526], [8.492, 9.428, 6.061], [8.193, 9.844, 14.317], [4.509, 10.063, 16.524], [4.0, 6.258, 10.058], [3.251, 9.116, 16.022], [5.31, 1.259, 7.158], [0.48, 10.253, 5.502], [3.435, 1.995, 10.199], [3.064, 2.584, 8.724], [4.232, 0.218, 11.863], [6.92, 0.606, 11.894], [2.675, 5.5, 9.359], [5.703, 10.028, 11.69], [7.256, 9.508, 15.598], [0.308, 0.016, 20.969], [10.466, 8.662, 16.914], [1.974, 9.322, 22.713], [9.596, 5.616, 15.596], [5.371, 9.53, 19.981], [5.446, 1.061, 19.418], [8.972, 9.322, 22.712], [1.227, 8.874, 15.119], [3.852, 7.242, 17.574], [3.724, 8.996, 24.526], [0.121, 5.338, 20.754], [7.442, 0.029, 16.824], [4.169, 7.78, 19.794], [1.97, 1.35, 22.512], [3.129, 5.238, 15.313], [1.807, 0.087, 18.651], [3.911, 5.273, 20.885], [5.473, 4.071, 22.712], [3.276, 2.638, 20.318], [8.974, 4.074, 22.715], [5.574, 6.122, 20.028], [9.893, 8.135, 19.969], [3.723, 1.303, 24.466], [0.222, 6.556, 24.476], [3.725, 10.435, 22.995], [10.189, 2.183, 16.952], [7.223, 6.554, 24.471], [1.974, 4.074, 22.71], [4.495, 6.84, 15.492], [1.98, 7.029, 18.466], [3.578, 10.24, 20.881], [5.21, 2.622, 20.577], [0.226, 3.744, 24.525], [7.258, 10.435, 20.879], [5.473, 7.85, 24.102], [0.222, 10.437, 22.996], [9.042, 6.458, 20.415], [7.222, 3.744, 24.527], [7.972, 2.475, 19.585], [0.222, 8.998, 24.525], [8.971, 1.35, 22.515], [5.545, 6.353, 18.03], [4.268, 8.228, 14.001], [5.626, 3.951, 19.272], [3.332, 5.139, 17.232], [8.922, 0.98, 20.389], [0.17, 6.458, 17.001], [8.972, 7.85, 24.102], [8.974, 6.602, 22.518], [3.724, 6.554, 24.474], [5.472, 2.599, 24.101], [5.471, 1.349, 22.515], [0.223, 1.304, 24.468], [1.853, 1.213, 20.316], [7.221, 8.996, 24.526], [4.477, 1.127, 16.577], [5.471, 6.597, 22.518], [0.676, 4.684, 17.68], [8.973, 2.599, 24.101], [1.972, 7.851, 24.106], [7.582, 8.036, 16.203], [6.824, 7.992, 19.836], [0.224, 5.189, 23.003], [5.474, 9.321, 22.71], [3.724, 5.188, 23.0], [7.224, 1.303, 24.472], [0.303, 0.347, 17.37], [7.224, 5.186, 23.0], [1.972, 6.602, 22.521], [1.973, 2.599, 24.098], [7.224, 10.437, 22.998], [3.723, 3.745, 24.526], [7.139, 5.75, 15.762], [10.009, 3.321, 14.935], [9.287, 0.047, 18.682], [8.783, 2.147, 13.436], [4.913, 9.265, 17.908], [1.602, 4.659, 14.113], [9.363, 3.667, 18.366], [1.746, 6.882, 15.669], [2.154, 4.606, 19.451], [1.739, 8.352, 20.337], [7.613, 6.009, 13.529], [8.35, 8.632, 18.253], [7.298, 5.413, 20.875], [4.993, 4.463, 11.808], [1.267, 6.42, 12.62], [10.268, 8.238, 13.823], [0.909, 0.252, 15.469], [7.882, 3.692, 16.644], [6.287, 2.703, 13.293], [6.35, 2.162, 17.46]]}, "structure_after_r2SCAN": {"cell_angstrom": [10.5, 10.5, 30.0], "elements": "Si O O O O Si Si O O O Si O Si O O Si Si O Si Si O O O O O O O Si O O Si O O O O O O O Si O Si Si O O Si O Si O O O O Si O O O O Si O O O Si O O Si O O Si O O Si Si Si O O O O Hf O O Hf Hf O O O O O Hf O O O O O Hf O O O Hf O O O O O O Hf O O Hf Hf Hf O O O O O Hf O O Hf Hf Hf O O Hf O O Hf O O O O Hf Hf O O Hf O Hf O Hf Hf O Hf Hf O Nd Nd O O O O Sm O Nd Nd O Sm O O Nd O O O O Nd", "tags": "11111010010010001101010101001101001111001001101010010010000111100101101111211121121112111212112221221111212212122111111222222121212211222212222211111111111111111111", "positions_angstrom": [[7.748, 6.815, 11.981], [10.135, 1.92, 10.56], [3.69, 2.62, 12.817], [1.732, 1.211, 12.084], [8.985, 6.43, 18.002], [1.683, 9.349, 6.196], [9.583, 5.968, 9.736], [3.358, 4.165, 8.792], [4.925, 0.256, 5.954], [8.196, 8.386, 11.937], [9.61, 0.079, 6.38], [5.833, 0.377, 8.42], [4.891, 6.051, 11.331], [0.012, 7.313, 9.072], [5.95, 8.423, 5.624], [5.747, 9.278, 8.69], [9.008, 2.912, 9.953], [6.401, 6.615, 11.088], [7.364, 8.308, 6.468], [4.974, 3.566, 13.065], [2.105, 6.207, 8.039], [0.462, 2.648, 19.469], [8.967, 1.576, 6.202], [2.396, 8.66, 13.193], [4.511, 8.769, 7.745], [5.654, 9.216, 10.274], [7.072, 8.589, 8.052], [4.584, 9.181, 6.151], [9.204, 6.224, 11.307], [9.799, 4.316, 9.64], [1.116, 0.447, 8.501], [3.993, 6.681, 12.591], [8.209, 4.13, 6.893], [3.106, 8.949, 5.473], [5.552, 9.771, 15.035], [5.794, 8.888, 12.729], [9.966, 10.324, 12.094], [7.849, 3.078, 11.076], [8.014, 2.541, 7.124], [8.266, 6.064, 8.793], [9.12, 9.244, 12.927], [0.682, 6.831, 7.668], [0.907, 7.991, 6.59], [1.143, 10.358, 10.005], [7.556, 2.117, 12.37], [1.533, 2.036, 8.486], [0.46, 0.71, 11.215], [8.243, 2.182, 8.696], [1.583, 5.511, 10.554], [2.145, 10.183, 7.508], [6.48, 2.259, 6.717], [3.287, 1.514, 11.717], [10.131, 0.107, 7.938], [10.202, 5.732, 7.012], [4.796, 4.354, 14.476], [7.892, 6.78, 6.299], [8.597, 5.654, 7.243], [3.987, 2.076, 7.526], [8.492, 9.428, 6.061], [8.182, 9.961, 14.045], [4.493, 10.282, 16.249], [4.008, 6.27, 9.992], [3.254, 9.285, 15.773], [5.31, 1.259, 7.158], [0.48, 10.253, 5.502], [3.486, 1.973, 10.183], [3.064, 2.584, 8.724], [4.285, 0.249, 11.946], [6.965, 0.666, 11.778], [2.675, 5.5, 9.359], [5.757, 10.078, 11.644], [7.207, 9.682, 15.296], [0.43, 0.183, 20.592], [10.528, 8.865, 16.587], [2.073, 9.504, 22.33], [9.6, 5.8, 15.347], [5.43, 9.736, 19.663], [5.526, 1.257, 19.105], [9.071, 9.504, 22.328], [1.249, 9.055, 14.814], [3.892, 7.459, 17.306], [3.823, 9.178, 24.142], [0.201, 5.518, 20.377], [7.43, 0.235, 16.5], [4.216, 7.961, 19.462], [2.068, 1.531, 22.128], [3.178, 5.36, 15.132], [1.902, 0.276, 18.294], [4.04, 5.406, 20.504], [5.572, 4.252, 22.328], [3.358, 2.851, 19.879], [9.073, 4.256, 22.332], [5.68, 6.312, 19.655], [10.019, 8.332, 19.631], [3.822, 1.485, 24.082], [0.321, 6.737, 24.093], [3.824, 10.616, 22.612], [10.301, 2.415, 16.633], [7.322, 6.736, 24.088], [2.073, 4.255, 22.327], [4.531, 6.988, 15.264], [2.009, 7.246, 18.165], [3.632, 10.427, 20.508], [5.301, 2.878, 20.187], [0.325, 3.926, 24.142], [7.387, 10.581, 20.486], [5.572, 8.031, 23.718], [0.321, 10.618, 22.613], [9.142, 6.676, 20.066], [7.321, 3.926, 24.144], [7.964, 2.602, 19.263], [0.321, 9.179, 24.141], [9.07, 1.532, 22.132], [5.657, 6.598, 17.681], [4.265, 8.354, 13.787], [5.746, 4.116, 18.823], [3.403, 5.341, 17.053], [9.024, 1.175, 20.022], [0.235, 6.663, 16.687], [9.071, 8.032, 23.719], [9.073, 6.783, 22.134], [3.823, 6.735, 24.09], [5.571, 2.78, 23.718], [5.57, 1.531, 22.132], [0.322, 1.485, 24.085], [1.946, 1.434, 19.941], [7.32, 9.177, 24.143], [4.452, 1.346, 16.301], [5.57, 6.779, 22.135], [0.766, 4.902, 17.357], [9.072, 2.78, 23.718], [2.071, 8.033, 23.722], [7.527, 8.218, 15.9], [6.856, 8.15, 19.582], [0.322, 5.37, 22.619], [5.573, 9.502, 22.326], [3.823, 5.369, 22.617], [7.323, 1.484, 24.089], [0.406, 0.578, 17.007], [7.323, 5.368, 22.616], [2.071, 6.783, 22.137], [2.072, 2.78, 23.714], [7.323, 10.618, 22.615], [3.822, 3.926, 24.142], [7.119, 5.94, 15.599], [10.024, 3.551, 14.698], [9.392, 0.3, 18.299], [8.832, 2.218, 13.33], [4.963, 9.481, 17.611], [1.616, 4.763, 13.975], [9.352, 3.937, 18.077], [1.814, 7.042, 15.364], [2.19, 4.816, 19.146], [1.836, 8.625, 19.968], [7.505, 6.162, 13.404], [8.364, 8.867, 17.936], [7.404, 5.567, 20.494], [5.057, 4.497, 11.75], [1.282, 6.542, 12.528], [10.256, 8.288, 13.616], [0.98, 0.436, 15.112], [7.875, 3.858, 16.325], [6.308, 2.696, 13.234], [6.392, 2.298, 17.127]]}, "notes_on_the_results": {"known_limit": "Where our DFT code holds a lanthanide's 4f shell in the core, it uses pslibrary's PAW files with an added f projector. That projector was set by agreement with VASP, so a repeat in VASP isn't wholly independent. "}, "run_times": ["melt and quench of 2 cells with the learned potential PET-MAD, 64 runs (164 atoms): 2,916 to 4,838 s each on 4 vCPUs (AMD EPYC, Intel Xeon).", "r²SCAN relaxation in our DFT code, 128 runs (164 atoms): 154 to 1,115 s each on 16 vCPUs (AMD EPYC, Intel Xeon).", "HSE06 single point in our DFT code, 4 runs (164 atoms): 474 to 1,267 s each on 16 vCPUs (AMD EPYC, Intel Xeon)."]}